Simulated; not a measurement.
{"series": "SiH4* + F* → SiH3* + HF* on Mo₃Si(110)", "what_changes": "the layer that covers the face", "about": "These values are gathered from the members' own records, and the series may have further members that aren't given here. A pair of members is compared in the methods that have both. The methods disagree on it if two put it in opposite orders, each by more than any stated margin, and it's otherwise too close to tell if one is within that margin. Signs are counted likewise. A percentage is null where the mean size is within the margin. Agreement between methods doesn't show that they're right.", "quantities": [{"quantity": "the top above the reactants, in eV", "methods_and_checks": ["Plane-wave PAW DFT. rev-vdW-DF2 made the structures and vibrations, from starts that learned potentials proposed, and r²SCAN+rVV10, optB88-vdW and RPBE are single points on those structures. optB88-vdW is close kin to rev-vdW-DF2, so their agreement shows little. RPBE has no dispersion, so it binds large fragments too weakly, to the slab and to each other. A star marks what is adsorbed. Energies are electronic, with no zero-point energy unless they say so. PET-MAD ran with D3 dispersion. A covered cell keeps its whole layer, and no barrier to getting through that is counted. Against 15 barriers of small molecules on Ru, Rh, Ir and NiAl, derived from measurements (three are those of functionals that match molecular beams, one of them RPBE), the mean absolute error was 0.41 eV (46% of the mean size) in rev-vdW-DF2, 0.50 (55%) in r²SCAN+rVV10, 0.35 (39%) in optB88-vdW and 0.16 (18%) in RPBE. On average rev-vdW-DF2 put the 7 from the gas 0.56 eV (77%) too low, the 5 splittings on the surface 0.29 eV (31%) too low and the 3 recombinations 0.28 eV (22%) too high. In rev-vdW-DF2, 29 differences between them of over 0.2 eV (0.87 on average) were 58% off, and 86% had the right sign. So rev-vdW-DF2 missed our pass mark (0.2 eV and 25%, with differences under 50% off and 85% right in sign). RPBE met it. Trends between faces are barely tested. No measured case had a halogen, a precursor or a large ligand, or was on Mo or a silicide. That check is of clean faces. Among spectators only two values were checked, water's binding among O on Ru and CO's barrier to burning among O on Rh (with 0.44 of a layer, against the measured 0.5), and the mean absolute error was 0.18 eV (20% of the mean size) in rev-vdW-DF2, 0.33 (37%) in r²SCAN+rVV10, 0.18 (21%) in optB88-vdW and 0.27 (30%) in RPBE. These are too few for a pass."], "members": [{"member": "none", "rev-vdW-DF2": 1.66, "r²SCAN+rVV10": 1.83, "optB88-vdW": 1.72, "RPBE": 1.66}, {"member": "F*, 24 in the cell, or 17.7 a nm²", "note": "On the lowest proposed path DFT couldn't converge this step's saddle, so the barrier is only an estimate, which may be too high or too low. Its own record lists doubts. ", "rev-vdW-DF2": 2.58, "r²SCAN+rVV10": 2.7, "optB88-vdW": 2.72, "RPBE": 2.68}], "agreement": {"margin": 0.05, "all methods but RPBE": {"on_each_member's_sign": {"agree": 2, "disagree": 0}, "on_each_pair's_order": {"agree": 1, "disagree": 0}}, "all methods": {"on_each_member's_sign": {"agree": 2, "disagree": 0}, "on_each_pair's_order": {"agree": 1, "disagree": 0}}, "r²SCAN+rVV10 against rev-vdW-DF2": {"on_each_member's_sign": {"agree": 2, "disagree": 0}, "on_each_pair's_order": {"agree": 1, "disagree": 0}, "mean_difference": 0.145, "mean_absolute_difference_as_percent_of_the_mean_size": 6.8, "mean_absolute_difference_in_changes_between_members_as_percent_of_their_mean_size": 5.4}, "optB88-vdW against rev-vdW-DF2": {"on_each_member's_sign": {"agree": 2, "disagree": 0}, "on_each_pair's_order": {"agree": 1, "disagree": 0}, "mean_difference": 0.1, "mean_absolute_difference_as_percent_of_the_mean_size": 4.7, "mean_absolute_difference_in_changes_between_members_as_percent_of_their_mean_size": 8.7}, "RPBE against rev-vdW-DF2": {"on_each_member's_sign": {"agree": 2, "disagree": 0}, "on_each_pair's_order": {"agree": 1, "disagree": 0}, "mean_difference": 0.05, "mean_absolute_difference_as_percent_of_the_mean_size": 2.4, "mean_absolute_difference_in_changes_between_members_as_percent_of_their_mean_size": 10.9}}}]}